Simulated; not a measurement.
{"formula": "MnSiO3", "space_group": "P2_1/c", "property": "a calculation that gave no result", "of": {"calculation": "the vibrations' shifts with pressure"}, "method": {"name": "the vibrations' shifts with pressure, for the crystal as relaxed in r²SCAN+U (U = 1.7 eV on Mn)", "program": "dft"}, "notes": ["The remaining notes are on the crystal's structure and ground state.", "The measured crystal that matches it was made under high pressure, and may be only metastable at normal pressure.", "In our tests on oxides of divalent Mn or Ni, the gap in r²SCAN with a U was mostly too narrow, by up to 1.8 eV.", "r²SCAN+U can choose the wrong magnetic order, or give one to a crystal that really has none."], "structure": {"cell": {"a": 9.616, "b": 9.234, "c": 5.318, "beta": 102.89}, "sites": [["Mn", "4e", 0.2481, 0.0122, 0.4797], ["Mn", "4e", 0.249, 0.649, 0.4836], ["Si", "4e", 0.0505, 0.1653, 0.8004], ["Si", "4e", 0.4552, 0.1628, 0.2414], ["O", "4e", 0.1013, 0.213, 0.1081], ["O", "4e", 0.1225, 0.6593, 0.77], ["O", "4e", 0.1297, 0.0182, 0.7548], ["O", "4e", 0.3722, 0.6615, 0.1945], ["O", "4e", 0.3801, 0.0071, 0.2187], ["O", "4e", 0.3968, 0.2404, 0.4792]], "relaxed_in": "r²SCAN+U (U = 1.7 eV on Mn)", "starting_structure": "a measured one from the Crystallography Open Database"}, "ground_state": {"method": "r²SCAN+U", "program": "dft", "energy_above_hull_meV_per_atom": 0, "magnetic_order": "antiferromagnetic"}, "notes_on_the_results": {"notes": ["No shifts with pressure are given, since the structure rearranges, with atoms moving by up to 0.14 Å."]}, "run_times": {"this_calculation": ["r²SCAN+U relaxation in a fixed cell, 9 runs (40 atoms, 84 k-points, spin-polarised): from 63 s (1 step) to 6.0 min (5 steps) on 16 vCPUs, summing to 29 min."]}}